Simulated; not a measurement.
{"formula": "Fe4Ni15Pt", "space_group": "P4/mmm", "property": "relaxed structure and formation energy", "method": {"name": "r²SCAN", "program": "dft", "known_error": "On magnetic metals in our tests, it missed measured formation enthalpies by 0.08 eV per atom and volumes by 2% on average. Its competing phases and elements may have used any of our builds. Put on one zero, their energies agreed within 0.13 meV per atom in nine of ten, but about one magnetic run in fifty ended in another state."}, "notes": ["A learned potential took the relaxation's first steps, and DFT finished it. No distortion of lower symmetry was looked for, except any that an order of spins or orbitals brings, so the crystal may be unstable against one.", "The values with spin–orbit coupling rest on a further run, with no atom moved and the spins started along c. All the others leave it out.", "The hull is built from a list of measured and predicted phases of these elements, in the same method. Most of those were relaxed by a learned potential and then loosely by DFT, which in a few left the potential's cell as it was.", "In our tests the cohesive energies of 22 transition metals missed by 0.4 eV per atom on average, and a compound carries its elements' errors in proportion.", "The states at the Fermi level are averaged over about 0.1 eV.", "A label such as Fe1 counts that element's sites, in the structure's order.", "The formation energy is relative to ferromagnetic bcc Fe, ferromagnetic fcc Ni and fcc Pt.", "Our list of phases has no other structure of this formula, so none was compared.", "r²SCAN puts the magnetic metals Cr, Fe and Co too low in energy beside many of their compounds, so one that has been made can seem unstable, most of all where that element is among its competing phases. In our tests, the formation energies of CoSb, Co₂P, Zr₂Co, HfCo₂, FeGe, FeSi and Cr₃Si lay about 0.1 to 0.2 eV per atom above measured ones, but those of Pt's alloys with Cr or Fe (CrPt₃, FePt, FePt₃ and Fe₃Pt) lay about as far below.", "r²SCAN can give a metal moments that are too large, or that the real one lacks, and can choose the wrong order."], "values": {"formation_energy_eV_per_atom": -0.114, "energy_above_hull_meV_per_atom": 13, "cohesive_energy_eV_per_atom": 4.82, "band_gap_eV": 0.0, "states_at_fermi_level_per_eV_per_atom": 0.71, "unenhanced_sommerfeld_coefficient_mJ_per_K2_per_mol_of_atoms": 1.68, "density_g_per_cm3": 9.75, "volume_Å3_per_atom": 11.06, "magnetic_order": "ferromagnetic", "kind_of_order_is_decided_in_this_method": true, "net_moment_μB_per_formula_unit": 23.64, "formation_energy_with_spin_orbit_eV_per_atom": -0.114, "band_gap_with_spin_orbit_eV": 0.0, "states_at_fermi_level_with_spin_orbit_per_eV_per_atom": 0.72, "dimensions_of_bonding": 3, "is_polar": false, "nearest_neighbours_Å": {"Fe–Ni": 2.46, "Ni–Ni": 2.47, "Ni–Pt": 2.5}, "neighbours": {"Fe1 and Fe2": "12 Ni at 2.46 to 2.50 Å [cuboctahedron]", "Ni1": "4 Pt at 2.50 Å and 8 Ni at 2.57 Å [cuboctahedron]", "Ni2, Ni3, Ni4 and Ni6": "8 Ni at 2.47 to 2.50 Å and 4 Fe at 2.48 to 2.50 Å [cuboctahedron]", "Ni5": "2 Fe at 2.46 Å, 8 Ni (2 at 2.47, 4 at 2.50 and 2 at 2.57 Å) and 2 Pt at 2.57 Å [cuboctahedron]", "Pt": "12 Ni (4 at 2.50 and 8 at 2.57 Å) [cuboctahedron]"}, "shortest_distances_of_other_pairs_Å": {"Fe–Fe": 3.49, "Pt–Pt": 3.54, "Fe–Pt": 3.58}, "lowest_mixture_of_other_formulas": [{"formula": "FeNi3", "space_group": "Pm-3m", "share_of_atoms": 0.44, "formation_energy_eV_per_atom": -0.13, "structure_is_from": "the Materials Project"}, {"formula": "FeNi8", "space_group": "I4/mmm", "share_of_atoms": 0.36, "formation_energy_eV_per_atom": -0.06, "structure_is_from": "Alexandria"}, {"formula": "FeNi2Pt", "space_group": "P4/mmm", "share_of_atoms": 0.2, "formation_energy_eV_per_atom": -0.242, "structure_is_from": "Alexandria"}], "energy_above_that_mixture_meV_per_atom": 13}, "structure": {"cell": {"a": 3.541, "c": 17.63}, "sites": [["Fe", "2g", 0, 0, 0.203], ["Fe", "2g", 0, 0, 0.4011], ["Ni", "1c", 0.5, 0.5, 0], ["Ni", "2e", 0, 0.5, 0.5], ["Ni", "2h", 0.5, 0.5, 0.204], ["Ni", "2h", 0.5, 0.5, 0.4013], ["Ni", "4i", 0, 0.5, 0.106], ["Ni", "4i", 0, 0.5, 0.3025], ["Pt", "1a", 0, 0, 0]], "relaxed_in": "r²SCAN", "before_relaxation": {"source": "a calculated one from the Alexandria database", "space_group": "P4/mmm", "cell": {"a": 3.581, "c": 17.678}, "sites": [["Fe", "2g", 0, 0, 0.2034], ["Fe", "2g", 0, 0, 0.4012], ["Ni", "1c", 0.5, 0.5, 0], ["Ni", "2e", 0, 0.5, 0.5], ["Ni", "2h", 0.5, 0.5, 0.2045], ["Ni", "2h", 0.5, 0.5, 0.401], ["Ni", "4i", 0, 0.5, 0.1064], ["Ni", "4i", 0, 0.5, 0.303], ["Pt", "1a", 0, 0, 0]]}}, "run_times": {"relaxation_and_ground_state": ["The learned potential PET-OMat, first guess at the structure, which DFT may not use (20 atoms): 14 s on 4 vCPUs (AMD EPYC).", "r²SCAN single point, 2 runs (20 atoms): 29 s (50 k-points, spin-polarised) and 52 s (256 k-points, light settings) on 4 vCPUs (Intel Xeon).", "r²SCAN single point, 27 runs (spin-polarised): from 19 s (20 atoms, 256 k-points, light settings) to 4.5 min (80 atoms, 64 k-points, light settings) on 16 vCPUs, summing to 40 min.", "r²SCAN relaxation, 2 runs (spin-polarised): 43 s (20 atoms, 256 k-points, 5 steps) and 2.1 min (40 atoms, 128 k-points, 4 steps) on 16 vCPUs (Intel Xeon).", "r²SCAN single point (40 atoms, 128 k-points, spin-polarised, light settings): 2.3 min on 16 vCPUs (Intel Xeon).", "r²SCAN single point with band energies (20 atoms, 1,014 k-points, bands at 130 k-points, spin-polarised): 2.9 min on 16 vCPUs (Intel Xeon).", "r²SCAN single point with density of states (20 atoms, 98 k-points, 784-point k-mesh for the density of states, spin-polarised): 37 s on 16 vCPUs (Intel Xeon).", "r²SCAN+SOC single point with density of states (20 atoms, 98 k-points, 784-point k-mesh for the density of states): 2.1 min on 16 vCPUs (Intel Xeon).", "Together these used 14 vCPU-hours."]}}